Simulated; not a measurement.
{"property": "adsorption energy", "adsorbate": "GaMe3", "adsorbate_name": "trimethylgallium", "adsorbate_formula": "C3H9Ga", "surface": "Ir(111), with a quarter layer of O in fcc hollows (2×2)", "series": ["Adsorption of compounds of Ga on Ir(111), with a quarter layer of O in fcc hollows (2×2), changing the ligands", "Adsorption of the compounds MMe3 on Ir(111), with a quarter layer of O in fcc hollows (2×2), changing the central atom M", "Adsorption of GaMe3 on metals with adsorbed O, changing the metal, with its usual cover of O"], "definition": "The energy of the slab with one adsorbate, less those of the relaxed clean slab and the free adsorbate, so that a negative one means binding. It has no zero-point, thermal or spin–orbit term.", "method": "Plane-wave PAW DFT, with a dipole correction and Gaussian smearing of 0.2 eV, extrapolated to none. r²SCAN+rVV10 relaxed the slabs at a cutoff of 570 eV with a shifted 2×2 mesh, and their energies are single points with a shifted 3×3 mesh. rev-vdW-DF2 and vdW-DF2 each relaxed the lowest structure and its references again, with no search of its own (so a looser form may be lower in it) and with the slab scaled to its own lattice, at 510 eV (570 for vdW-DF2). The free adsorbate is in a box, at Γ with 0.01 eV of smearing, relaxed from a conformer that the learned potential OrbMol chose. The DFT code's cutoffs are the middle of a smooth edge, and its single points have its search for lower electronic states. The slab's runs have no spin.", "slab": "The slab was cut from the bulk crystal, with 4 atomic layers. The lowest 2 are held at the bulk's places. Its cell has 64 Ir and 4 O, and one adsorbate on one side, which is 0.98 per nm².", "search": "The learned potential PET-MAD with D3 and another learned potential proposed poses from 240 starts and 48 further moves. DFT took a few steps in 13 trials, and went on to relax 9. The search was for the whole molecule, and didn't look for its reactions, whose products may lie much lower. Starts were put in contact, so a barrier may lie between the gas and a structure here.", "known_errors": "This sort of face wasn't checked against measurements. On others r²SCAN+rVV10 mostly bound small adsorbates too strongly, with mean errors of 23% for atoms, radicals and CO on bare metals, 31% for other molecules there and 41% on bare conducting compounds. Against the RPA on its own structures, on Cu, Ru, Mo and TiN, r²SCAN+rVV10 bound molecules more strongly by 0.42 eV on average (44%, in 38 cases), and atoms and radicals by 0.45 eV (12%, in 17). rev-vdW-DF2 did so by 21% and 13%. In 70 random cases, two searches that were at least as thorough as this one differed by over 0.05 eV in five (by up to 1.2 eV, or about 50%), and in a sixth only one of them found a minimum with the molecule whole. So a lower structure is missed in a few per cent or more. In 25 cases, 1.3 to 2 times the area moved the energy by 0.02 eV on average (1%), and 0.19 at most. On ten metallic faces two more held layers moved CO's and O's energies by 0.06 eV on average (2%), and by 0.13 at most. ", "adsorption_energy_eV": {"r²SCAN+rVV10": -0.97, "rev-vdW-DF2": -0.72, "vdW-DF2": -0.59}, "agreement": "The 3 functionals agree on the sign. They span 0.38 eV, or 39% of r²SCAN+rVV10's value.", "lower_product_from_another_start": {"about": "So in r²SCAN+rVV10 the whole adsorbate is at best metastable. The barrier to this wasn't calculated and may be high, and other products may lie lower.", "binding": "It is split into CH3Ga (bonded to the surface's Ir) and 2 × CH3 (bonded to the surface's Ir). Within the adsorbate 2 Ga–C bonds opened.", "energy_from_the_same_zero_eV": {"r²SCAN+rVV10": -3.36, "rev-vdW-DF2": -3.01, "vdW-DF2": -2.03}}, "log10_of_the_desorption_rate_per_s": {"about": "Only an estimate, which takes the binding energy for the barrier. Its prefactor of 1e16 per second is assumed, and could be off by two or three powers of ten. Each 0.1 eV of error in the energy is about another, and r²SCAN+rVV10 mostly binds too strongly, so the true rate is probably higher, and may lie outside the range. A reaction may come first.", "150 °C": {"r²SCAN+rVV10": 4, "range_over_the_functionals": [4, 9]}, "300 °C": {"r²SCAN+rVV10": 7, "range_over_the_functionals": [7, 11]}}, "in_r²SCAN+rVV10": {"geometry": {"about": "A bond here is a distance within 0.4 Å of the sum of two covalent radii, or 0.3 Å with H, and a partial one within about 0.7 Å.", "binding": "Its H is near enough to the surface's Ir for a long or partial bond.", "bonds_to_the_surface": {"adsorbate H (which had bonds to 1 C) to surface Ir": {"ang": [2.15], "bond_index_ICOBI": [0.05]}}, "height_of_its_lowest_Ga_over_the_outermost_O_ang": 1.63, "its_most_changed_bonds_free_and_adsorbed_ang": {"Ga–C": [[1.96, 1.997], [1.96, 1.985], [1.96, 1.984]], "C–H": [[1.094, 1.122], [1.093, 1.096], [1.093, 1.096], [1.092, 1.095]]}, "largest_move_in_the_slab_but_for_H_ang": {"Ir": 0.03}, "shortest_distance_to_its_periodic_images_ang": 5.72}, "parts_of_the_energy_eV": {"straining_the_slab": 0.02, "straining_the_adsorbate": 0.2, "between_its_periodic_images_without_the_slab": 0.0, "joining_the_two_in_those_shapes": -1.19}, "rVV10's_term_within_the_whole_eV": -0.61, "bader_charges_e": {"net_on_the_adsorbate's_atoms": 0.07, "at_its_closest_bonds_before_and_after": {"adsorbate H (which had bonds to 1 C)": [-0.01, -0.05], "surface Ir": [-0.06, -0.02]}}, "dipole_of_the_free_adsorbate_debye": 0.0, "work_function_clean_and_covered_eV": [5.76, 5.46], "d_band_centre_of_the_clean_site_from_the_fermi_level_eV": {"Ir": -2.27}, "other_relaxed_structures": [{"binding": "Its Ga is near enough to the surface's Ir for a long or partial bond.", "closest_bonds": ["adsorbate Ga (which had bonds to 3 C) to surface Ir (which had 1 O among its neighbours), 3.26 Å"], "energy_from_the_same_zero_eV": -0.97}], "structure": {"about": "In Å, from the slab's nearest atom, with z along the outward normal.", "cell_ang": [[10.844, 0.0, 0.0], [-5.422, 9.391, 0.0], [0.0, 0.0, 29.0]], "adsorbate": ["Ga -2.34 -1.45 2.86", "C -4.01 -0.47 3.28", "H -4.13 -0.54 4.37", "H -4.88 -0.97 2.83", "H -3.99 0.58 3.00", "C -0.57 -0.53 2.98", "H -0.40 0.15 2.10", "H 0.26 -1.24 3.03", "H -0.51 0.16 3.84", "C -2.44 -3.39 3.27", "H -2.49 -3.48 4.36", "H -3.36 -3.82 2.87", "H -1.58 -3.95 2.92"], "nearest_atoms_of_the_slab": ["Ir 0.00 0.00 0.00", "O -2.70 1.58 1.22", "O 0.02 -3.14 1.22", "O -5.43 -3.13 1.25", "Ir -5.42 0.00 -0.03", "Ir -1.43 -2.31 0.05", "Ir -2.70 -4.70 -0.03", "Ir -2.72 -0.08 0.04", "Ir -1.29 2.40 0.04", "Ir -4.02 -2.32 0.03", "Ir 0.00 -4.77 0.04", "Ir 1.43 -2.31 0.04", "Ir -4.13 2.39 0.04", "Ir 1.30 2.39 0.04", "O 2.71 1.57 1.24", "Ir -5.42 -4.76 0.04", "Ir -6.83 -2.31 0.05", "Ir 2.72 -0.07 0.04"]}}, "as_the_other_functionals_relaxed_it": {"rev-vdW-DF2": {"lattice_longer_by_percent": 0.6, "distance_from_its_H_to_Ir_ang": 2.22}, "vdW-DF2": {"lattice_longer_by_percent": 4.0, "binding": "No atom of it is within bonding distance of the surface, and it has no ordinary hydrogen bond.", "distance_from_its_Ga_to_Ir_ang": 3.82}}, "orbital_levels_from_the_vacuum_eV": {"about": "An empty level within 1.2 eV of the vacuum is left out.", "r²SCAN+rVV10": {"free_adsorbate": {"highest_filled": -6.41}}}, "runs_below": "They are those on the slab with its adsorbate, and any that ran out of memory. The references' had like inputs, and are left out with their warnings. The first steps were stopped after six on purpose, which the DFT code can call a failure.", "run_times": ["relaxations with a learned potential, and not DFT (81 atoms): 13 s on one shared H100.", "search for poses with the learned potential PET-MAD-S 1.6.0 and D3 (81 atoms): 1,367 s on 16 vCPUs (AMD EPYC).", "r²SCAN+rVV10 first steps from several poses in the DFT code, 4 runs (81 atoms): 667 to 1,071 s each on 8 vCPUs (AMD EPYC, Intel Xeon).", "r²SCAN+rVV10 relaxation, 9 runs (81 atoms): 139 to 4,061 s each on 8 vCPUs (AMD EPYC, Intel Xeon).", "r²SCAN+rVV10 single point, 3 runs (81 atoms): 794 to 2,661 s each on 8 vCPUs (Intel Xeon).", "rev-vdW-DF2 relaxation, 2 runs (81 atoms): 247 to 747 s each on 8 vCPUs (Intel Xeon).", "rev-vdW-DF2 single point, 2 runs (81 atoms): 154 to 189 s each on 8 vCPUs (AMD EPYC, Intel Xeon).", "vdW-DF2 relaxation, 2 runs (81 atoms): 726 to 910 s each on 8 vCPUs (AMD EPYC, Intel Xeon).", "vdW-DF2 single point, 2 runs (81 atoms): 98 to 151 s each on 16 vCPUs (AMD EPYC, Intel Xeon)."]}